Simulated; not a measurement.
{"material": "amorphous Zr₅₈Ti₂₆Si₁₁Hf₅ oxide", "family": "amorphous high-κ oxides", "design": {"base": "Zr", "second": "Si", "second_percent": 11, "third": "Ti", "third_percent": 26, "fourth": "Hf", "fourth_percent": 5, "nitrogen": 0}, "nominal_atomic_percent": {"Hf": 1.67, "O": 66.67, "Si": 3.67, "Ti": 8.67, "Zr": 19.33}, "method": "One cell of this glass, which learned potentials quenched from the melt and DFT then relaxed. One cell's values scatter about the glass's. Springs kept the hot anions from pairing. So fast a quench leaves more disorder than a real glass has, and the composition may really crystallise or unmix. VASP then calculated the cells in r²SCAN+rVV10 at one k-point, without spin. A cell counts as relaxed if no force is over 0.15 eV/Å. A learned potential proposes how the ions follow a strain or a field, and directions in which it slides are pinned. That can leave one cell's modulus a fifth too high. The moduli are Voigt's averages, an upper bound. Neighbours are counted within 1.32 times the cation's usual distance to its three nearest anions, and their means are over the cations. The mean bond length averages each kind of bond's median. The formation energy is from the elements' crystals and molecules, whose runs had their own cutoff and k-meshes, with no correction. The electrons' responses are plain r²SCAN's. The spectrum is of independent electrons on a finer mesh, with the empty bands raised by HSE06's shift. Tauc's line is fitted where α is 30,000 to 200,000 per cm, and no gap is given where it ends well below the cells' lowest transitions. The index is at 633 nm, from ε∞ in a finite field, with that spectrum's dispersion.", "check_against_measurements": {"summary": "Against measurements on dense films and bulk glasses of oxides and oxynitrides, this method's mean error, and its root-mean-square error in a change, were: density 1% low and 5% (45 cases); Young's modulus 18% low and 21% (29 cases); index 1% high and 3% (34 cases); dielectric constant κ 3% low and 37% (76 cases); Tauc gap 13% low and 23% (31 cases, and 1 with no value). Over amorphous materials of all sorts, they were 1% high and 2% for 50 bond lengths, and 1% high and 13% for 53 coordination numbers. No formation energy or thermal conductivity was compared.", "properties": {"density": {"bar": "met", "least_change_taken_as_resolved": "12%"}, "Young's modulus": {"bar": "missed, with an error in a change of 21% (23% among films), against a bar of 11% and 64% for predicting no change", "least_change_taken_as_resolved": "26%"}, "refractive index": {"bar": "missed, with an error in a change of 4.1% among films, against a bar of 3.5% and 19% for predicting no change", "least_change_taken_as_resolved": "7%"}, "dielectric constant κ": {"bar": "missed, with an error in a change of 37% (45% among films), against a bar of 15% and 90% for predicting no change", "least_change_taken_as_resolved": "57%"}, "Tauc gap": {"bar": "missed, with an error in a change of 23%, against a bar of 9% and 39% for predicting no change", "least_change_taken_as_resolved": "26%"}, "mean bond length": {"bar": "missed, with an error in a change of 2.7% among films, against a bar of 2% and 22% for predicting no change", "least_change_taken_as_resolved": "4%"}, "mean coordination number": {"bar": "missed, with an error in a change of 13% (15% among films), against a bar of 10% and 69% for predicting no change", "least_change_taken_as_resolved": "17%"}}}, "known_limit": "In the comparison with measurements, five of nine films with much La or Zr had a calculated κ of 1.6 to 1.8 times the measured one, though two of LaLuO₃ had a third too little. So a rise in κ that comes from adding either may not be real.", "atoms_in_the_cell": {"Hf": 2, "O": 66, "Si": 4, "Ti": 8, "Zr": 19}, "density_g_per_cm3": 5.014, "youngs_modulus_gpa": 132.852, "mean_coordination": 6.03, "mean_bond_length_angstrom": 2.052, "formation_energy_ev_per_atom": -3.489, "static_dielectric_constant": 19.54, "refractive_index": 2.148, "tauc_gap_ev": 4.451, "bulk_modulus_gpa": 96.991, "shear_modulus_gpa": 52.234, "electronic_dielectric_constant": 4.437, "hse06_gap_between_levels_at_gamma_ev": 4.205, "failures": [], "structure_from_the_learned_potential": {"cubic_cell_side_angstrom": 10.677, "positions_angstrom": {"Hf": [[10.078, 8.298, 9.937], [5.394, 1.609, 9.485]], "O": [[1.987, 7.199, 6.6], [4.96, 2.054, 0.788], [7.248, 2.838, 2.139], [1.116, 5.88, 3.957], [9.608, 0.731, 2.291], [3.153, 8.896, 8.563], [2.523, 0.695, 0.264], [8.151, 7.662, 10.257], [1.71, 3.155, 0.819], [7.06, 5.41, 2.525], [5.321, 1.082, 7.5], [5.381, 8.512, 0.974], [9.168, 9.887, 0.241], [1.261, 0.227, 5.104], [3.774, 5.919, 5.087], [8.589, 5.11, 5.287], [4.254, 0.422, 2.575], [8.394, 0.541, 7.099], [2.62, 3.775, 5.973], [10.609, 1.244, 10.496], [7.784, 8.051, 2.317], [5.469, 3.966, 5.482], [1.14, 9.257, 10.314], [8.8, 10.399, 4.442], [2.944, 5.565, 8.282], [2.025, 8.392, 4.316], [4.738, 7.562, 6.83], [6.396, 3.275, 9.911], [0.309, 2.457, 5.723], [4.721, 3.29, 2.814], [8.601, 7.849, 5.989], [4.959, 10.268, 9.759], [7.064, 6.051, 7.136], [3.239, 7.261, 10.373], [10.496, 9.182, 2.748], [7.02, 10.551, 1.858], [7.267, 0.693, 9.78], [3.647, 2.859, 8.999], [6.466, 6.623, 4.829], [9.615, 5.386, 2.71], [2.328, 3.556, 3.286], [10.364, 7.377, 1.078], [3.6, 1.676, 4.83], [4.544, 8.412, 3.848], [1.576, 0.902, 2.759], [10.173, 2.22, 8.273], [6.796, 8.992, 8.397], [6.496, 9.945, 6.085], [9.281, 4.908, 8.507], [7.165, 5.388, 0.009], [9.519, 9.43, 8.312], [2.375, 9.101, 1.905], [0.528, 6.681, 9.092], [2.044, 1.012, 8.055], [5.218, 4.813, 8.067], [10.133, 4.93, 0.281], [3.649, 9.754, 5.872], [6.281, 1.302, 4.215], [8.549, 2.478, 5.068], [2.043, 5.981, 1.533], [1.12, 4.103, 9.064], [10.193, 3.029, 3.147], [7.56, 3.116, 7.435], [4.035, 4.794, 10.561], [0.254, 5.003, 6.499], [4.666, 6.026, 1.836]], "Si": [[10.631, 5.116, 9.43], [7.83, 6.468, 5.746], [3.894, 4.446, 8.94], [3.453, 6.078, 0.76]], "Ti": [[5.292, 5.666, 6.196], [2.3, 7.239, 8.418], [3.886, 3.466, 4.535], [1.685, 5.469, 5.674], [7.989, 9.332, 6.98], [8.685, 9.866, 2.755], [3.539, 7.888, 5.406], [6.002, 1.272, 2.493]], "Zr": [[1.088, 7.596, 2.692], [6.875, 1.458, 6.125], [8.581, 6.324, 1.218], [7.236, 4.699, 8.733], [8.392, 3.963, 3.531], [3.32, 9.376, 0.004], [9.557, 3.479, 6.757], [5.955, 4.105, 1.181], [2.91, 10.242, 3.875], [2.078, 1.692, 6.248], [9.168, 0.649, 9.111], [10.291, 1.188, 4.213], [1.425, 2.188, 9.542], [3.103, 2.124, 1.876], [6.959, 9.357, 10.641], [5.862, 7.408, 2.772], [4.948, 9.602, 7.543], [0.754, 4.365, 2.236], [0.579, 10.578, 1.212]]}}, "structure_relaxed_by_dft": {"cubic_cell_side_angstrom": 10.644, "positions_angstrom": {"Hf": [[10.041, 8.281, 9.85], [5.356, 1.612, 9.449]], "O": [[1.969, 7.214, 6.569], [4.938, 2.057, 0.783], [7.228, 2.833, 2.104], [1.133, 5.829, 4.001], [9.526, 0.696, 2.311], [3.165, 8.88, 8.522], [2.515, 0.688, 0.274], [8.129, 7.629, 10.19], [1.719, 3.153, 0.825], [7.032, 5.403, 2.532], [5.284, 1.084, 7.466], [5.38, 8.469, 0.964], [9.137, 9.864, 0.191], [1.257, 0.184, 5.099], [3.777, 5.902, 5.092], [8.581, 5.098, 5.268], [4.25, 0.396, 2.535], [8.351, 0.603, 7.089], [2.638, 3.718, 5.965], [10.566, 1.252, 10.518], [7.771, 8.02, 2.329], [5.475, 3.928, 5.486], [1.136, 9.239, 10.231], [8.777, 10.355, 4.521], [2.897, 5.555, 8.17], [2.006, 8.352, 4.315], [4.733, 7.536, 6.816], [6.344, 3.286, 9.862], [0.322, 2.408, 5.744], [4.705, 3.277, 2.811], [8.621, 7.841, 5.936], [4.954, 10.228, 9.713], [7.064, 6.058, 7.111], [3.201, 7.237, 10.326], [10.421, 9.141, 2.799], [6.995, 10.494, 1.853], [7.227, 0.723, 9.762], [3.628, 2.853, 8.918], [6.448, 6.622, 4.822], [9.613, 5.4, 2.727], [2.321, 3.512, 3.302], [10.34, 7.404, 1.048], [3.603, 1.619, 4.797], [4.496, 8.377, 3.81], [1.539, 0.882, 2.757], [10.165, 2.236, 8.289], [6.829, 9.004, 8.329], [6.479, 9.941, 6.025], [9.265, 4.881, 8.488], [7.159, 5.373, 0.023], [9.534, 9.443, 8.239], [2.309, 9.049, 1.89], [0.52, 6.658, 9.05], [2.024, 0.954, 8.063], [5.196, 4.849, 8.044], [10.104, 4.932, 0.293], [3.638, 9.723, 5.853], [6.276, 1.328, 4.171], [8.525, 2.477, 5.051], [2.017, 5.962, 1.554], [1.158, 4.097, 9.077], [10.151, 2.998, 3.133], [7.533, 3.131, 7.411], [3.973, 4.778, 10.496], [0.278, 4.962, 6.523], [4.637, 5.989, 1.811]], "Si": [[10.613, 5.097, 9.406], [7.836, 6.466, 5.719], [3.841, 4.448, 8.868], [3.408, 6.052, 0.748]], "Ti": [[5.288, 5.673, 6.193], [2.283, 7.257, 8.375], [3.908, 3.412, 4.543], [1.716, 5.433, 5.705], [8.012, 9.366, 6.893], [8.622, 9.823, 2.825], [3.516, 7.872, 5.382], [5.99, 1.264, 2.449]], "Zr": [[1.029, 7.543, 2.726], [6.827, 1.506, 6.088], [8.576, 6.312, 1.215], [7.217, 4.705, 8.708], [8.361, 3.944, 3.514], [3.288, 9.358, 10.64], [9.538, 3.462, 6.746], [5.918, 4.102, 1.166], [2.907, 10.191, 3.84], [2.098, 1.621, 6.253], [9.135, 0.672, 9.102], [10.273, 1.165, 4.219], [1.422, 2.165, 9.537], [3.084, 2.109, 1.889], [6.939, 9.329, 10.583], [5.843, 7.367, 2.752], [4.966, 9.577, 7.509], [0.762, 4.325, 2.255], [0.543, 10.501, 1.219]]}}, "run_times": ["melt and quench on the learned potential PET-MAD-S 1.6 (with VASP's single points, to correct its pressure), 6 runs (99 to 102 atoms): 6,807 to 7,824 s each on 4 vCPUs (AMD EPYC).", "r²SCAN+rVV10 relaxation in VASP, 6 runs (99 to 102 atoms): 439 to 1,192 s each on 16 vCPUs (AMD EPYC).", "r²SCAN response to a field in VASP, 4 runs (99 to 102 atoms): 1,047 to 2,286 s each on 16 vCPUs (AMD EPYC, Intel Xeon).", "r²SCAN+rVV10 force constants in VASP, 4 runs (99 to 102 atoms): 703 to 932 s each on 16 vCPUs (AMD EPYC, Intel Xeon).", "r²SCAN+rVV10 elastic constants in VASP, 6 runs (99 to 102 atoms): 886 to 1,929 s each on 16 vCPUs (AMD EPYC, Intel Xeon).", "HSE06 levels in VASP, 4 runs (99 to 102 atoms): 291 to 383 s each on 16 vCPUs (AMD EPYC).", "r²SCAN optical spectrum in VASP, 4 runs (99 to 102 atoms): 557 to 1,411 s each on 16 vCPUs (AMD EPYC, Intel Xeon)."]}